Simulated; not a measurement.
{"formula": "SrCo2Al9", "space_group": "P6/mmm", "property": "vacancy", "of": {"defect": "Al vacancy", "site": ["Al", "6m", 0.2152, 0.4304, 0.5], "charge": 0}, "method": {"name": "r²SCAN supercell, relaxed in a fixed cell", "program": "dft", "known_error": "In 25 pure metals the vacancy's energy was 0.3 eV from the measured one on average and up to 1.1 eV off; no alloy or metallic compound was checked, and of magnetic compounds only two oxides, whose O vacancies were 0.3 and 0.9 eV too high."}, "notes": ["It is in a supercell of 72 atoms that repeats every 11.1 Å.", "In the compound the chemical potential of Al is at most its element's, and wherever it is lower, the vacancy costs less by as much.", "An element's sites are numbered in the order in which the structure lists them."], "values": {"formation_energy_with_its_atom_put_in_its_element_eV": 2.42, "the_same_with_no_atom_moved_eV": 2.58, "element_as": "fcc Al (space group Fm-3m)", "change_of_net_moment_muB": 0.0}, "structure": {"cell": {"a": 7.85, "c": 3.899}, "sites": [["Sr", "1a", 0, 0, 0], ["Co", "2c", "1/3", "2/3", 0], ["Al", "3f", 0.5, 0, 0], ["Al", "6m", 0.2152, 0.4304, 0.5]], "relaxed_in": "r²SCAN", "starting_structure": "a calculated one from the Materials Project"}, "ground_state": {"method": "r²SCAN", "program": "dft", "energy_above_hull_meV_per_atom": 0, "magnetic_order": "none"}, "notes_on_the_results": {"notes": ["Of the sites that DFT relaxed, the cheapest is Al2.", "Relaxing moves the nearest atoms: 2 Co by 0.08 Å outwards; 8 Al by between 0.10 Å inwards and 0.10 Å outwards.", "A learned potential (PET-OMat) gave DFT its first guesses, and found no other low minimum by pushing the atoms around this vacancy. Also relaxed: Al1, 0.20 eV higher (its largest move is Al's 0.08 Å). That comparison is only on the relaxation's coarser k-points."]}, "run_times": {"this_property": ["The learned potential PET-OMat, relaxations of a supercell with a vacancy (71 atoms, 2 defect positions): 38 s on 16 vCPUs (Intel Xeon).", "r²SCAN relaxation in a fixed cell, 3 runs (3×3×3 k-mesh, 4 steps): from 53 s to 67 s (both of those: 71 atoms) on 16 vCPUs (AMD EPYC), summing to 3.0 min.", "r²SCAN single point, 8 runs: from 27 s (71 atoms, 3×3×3 k-mesh) to 3.8 min (71 atoms, 175 k-points) on 16 vCPUs (AMD EPYC), summing to 12 min.", "r²SCAN single point (12 atoms, 162 k-points): 11 s on 4 vCPUs (AMD EPYC).", "Together these used 4.1 vCPU-hours.", "Its runs, timed or not, include those on the perfect crystal, but not any shared ones behind its element's energy."]}}